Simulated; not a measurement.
{"material": "amorphous Ge₂₃Sn₁₄Si₆Te₅₇", "nominal_atomic_percent": {"Ge": 23.0, "Si": 6.0, "Sn": 14.0, "Te": 57.0}, "how_its_cells_were_made": "A learned potential (a NEP) cooled 6 melts of about 100 atoms (starting temperature 1200 K) at 0.7 K/ps, under 0.3 GPa, and another, PET-MAD, annealed them. VASP, in r²SCAN+rVV10 without spin, then relaxed each glass's atoms and volume at 0 K. The melts were cooled under a load, which was chosen to bring six trial glasses near their measured densities. So fast a quench leaves more disorder than a real glass has, and the composition may really crystallise or unmix.", "remarks": ["Some of these results are doubtful; see the notes after them."], "cells": 5, "density": {"method": "The volume that VASP's r²SCAN+rVV10 gave after the learned potential's quench.", "known_error": "It was about 4% under the measured density in 32 chalcogenide glasses and films.", "g_per_cm3": 5.49}, "thermal_conductivity": {"method": "Calculated by the harmonic theory of Allen and Feldman, in r²SCAN+rVV10 without spin, by our plane-wave PAW DFT code. That relaxed each cell's atoms again at its volume, to 0.003 eV/Å, and found its force constants by perturbation theory, at 300 eV and Γ. They were interpolated to 4×4×4 wavevectors. The long-ranged forces of the Born charges are left out in every cell, where the filled and empty levels at that k-point, which may be a defect's, lie within 0.5 eV, and the levels there are smeared by 0.05 eV. A mode's diffusivity sums its couplings to the others by the heat flux, and we gave that sum's delta function a Gaussian's standard deviation of 0.3 to 0.31 meV, which is four spacings of the lower half of the modes. The modes have Bose–Einstein statistics, and the structure is frozen at every temperature. Anharmonicity, the long free paths of sound waves, any electrons' heat and a film's interfaces are left out.", "known_error": "It usually reads low, and it failed its check on changes. For about 35 chalcogenide glasses and films at room temperature, it gave a median of about 0.75 of the measured value, and 0.6 to 1.15 for eight in ten. Most bulk selenides read about 0.7, as did Ge₂Sb₂Te₅, the best-measured film, while one laboratory's films and two Te-rich glasses mostly read high. It followed the changes among bulk Ge–Ga–Se glasses, but among like tellurides it did worse than assuming none. Other temperatures are unchecked, and many such glasses soften or crystallise below 600 K.", "numerical_tests": "In tests on about ten chalcogenide cells, another k-point moved the value at 300 K by up to 4%, and the recommended 500 eV by about 1% at most. Leaving out the Born charges' forces lowered it by 2 to 6%. VASP's force constants, with our own sum, gave 7% more in one cell. Twice the atoms moved GeSe₂'s by −1 ± 3%.", "at_300_k_w_per_m_k": 0.148, "its_standard_error_over_the_cells": 0.0008, "by_cell_at_300_k_w_per_m_k": {"1": 0.15, "2": 0.148, "3": 0.147, "4": 0.146, "5": 0.15}, "thermal_diffusivity_at_300_k_mm2_per_s": 0.121, "by_temperature_w_per_m_k": {"100 K": 0.14, "150 K": 0.145, "200 K": 0.147, "250 K": 0.148, "300 K": 0.148, "400 K": 0.149, "500 K": 0.149, "600 K": 0.149}}, "minimum_thermal_conductivity": {"method": "Cahill and Pohl's formula, for comparison, with the speeds of sound from Voigt's averages of VASP's r²SCAN+rVV10 elastic constants. For those a learned potential proposed how the ions follow a strain.", "known_error": "It reads high. For about 35 chalcogenides, the value at 300 K was a median 1.3 times the measured one, and 1.1 to 2.1 for eight in ten. Such cells' Young's moduli average about 14% under the measured ones, so the speeds are probably a little low.", "longitudinal_and_transverse_speeds_km_per_s": [2.44, 1.33], "at_300_k_w_per_m_k": 0.27, "at_high_temperature_w_per_m_k": 0.28}, "thermodynamics": {"method": "Our harmonic sums over the same r²SCAN+rVV10 modes of our DFT code, at constant volume.", "known_error": "They weren't checked against measurements. They leave out anharmonicity, expansion, the glass transition and the configurational entropy.", "heat_capacity_j_per_g_k": {"100 K": 0.182, "150 K": 0.205, "200 K": 0.215, "250 K": 0.22, "300 K": 0.224, "400 K": 0.227, "500 K": 0.229, "600 K": 0.229}, "vibrational_entropy_at_300_k_j_per_k_and_mole_of_atoms": 46.6, "zero_point_energy_mev_per_atom": 21.0}, "vibrations": {"method": "Our sums over the same harmonic r²SCAN+rVV10 modes and Allen–Feldman diffusivities of our DFT code, with the cells pooled. A participation ratio is 1 where all atoms share a mode's energy equally.", "known_error": "They weren't checked against measurements. In four cells of various glasses, VASP's wavenumbers agreed within about 5 cm⁻¹ (root mean square). So small a cell describes the lowest band poorly, and overstates a localised mode's participation ratio.", "columns": ["per cent of the modes", "their mean diffusivity in mm²/s", "per cent of the conductivity at 300 K", "their mean participation ratio at Γ"], "by_wavenumber_per_cm": {"0 to 50": [20.8, 0.288, 51.1, 0.46], "50 to 100": [33.2, 0.136, 38.2, 0.42], "100 to 150": [22.1, 0.05, 9.1, 0.22], "150 to 200": [11.7, 0.015, 1.4, 0.09], "200 to 250": [6.1, 0.004, 0.2, 0.03], "250 to 300": [0.6, 0.0, 0.0, 0.02], "300 to 350": [3.1, 0.002, 0.0, 0.02], "350 to 400": [2.3, 0.001, 0.0, 0.02], "450 to 500": [0.1, 0.0, 0.0, 0.02]}}, "notes_on_the_results": {"remarks": ["1 of the 6 melts ended with crystallites or stacked layers, and is left out."]}, "run_times": ["r²SCAN+rVV10 relaxation, perturbation theory and Allen–Feldman sums in our DFT code, 5 runs (100 atoms): 920 to 2,564 s each on 16 vCPUs (AMD EPYC)."]}